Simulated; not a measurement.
{"formula": "LaPd2Au", "space_group": "P4/mmm", "property": "plasma frequency and Fermi velocity", "method": {"name": "r²SCAN", "program": "The DFT code and BoltzTraP2 26.3.1", "known_error": "In our tests on 28 metals, its plasma frequencies missed the measured ones by 13% in the median and were mostly too high, most of all in the magnets Fe and FeSn, at 1.7 and 2.6 times the measured."}, "notes": ["BoltzTraP2 interpolated the bands from 245 irreducible k-points. The sums over the Fermi surface are at 300 K, without spin–orbit coupling. The plasma frequency is Drude's, unscreened. All electrons are taken to have one mean free path λ, which isn't calculated. Correlations that make electrons heavier are left out."], "structure": {"cell": {"a": 4.349, "c": 4.133}, "sites": [["La", "1a", 0, 0, 0], ["Pd", "2e", 0, 0.5, 0.5], ["Au", "1c", 0.5, 0.5, 0]], "relaxed_in": "r²SCAN", "starting_structure": "a calculated one from the Alexandria database"}, "values": {"plasma_frequency_eV": 3.82, "rms_fermi_velocity_1e5_m_per_s": 6.9, "resistivity_times_mean_free_path_1e-16_ohm_m2": 25.6, "lowest_plasma_frequency_eV": 3.82, "highest_plasma_frequency_eV": 3.84, "resistivity_times_mean_free_path_along_best_axis_1e-16_ohm_m2": 25.3, "resistivity_times_mean_free_path_along_worst_axis_1e-16_ohm_m2": 25.7}, "ground_state": {"method": "r²SCAN", "program": "dft", "energy_above_hull_meV_per_atom": 76, "magnetic_order": "none"}, "notes_on_the_results": {"notes": ["The plasma frequency is 3.82 eV in the ab plane and 3.84 along c, with a root mean square of 3.82. On their own k-mesh, these sums have 0.23 states per eV and atom at the Fermi level.", "The resistivity times λ is 25.7 × 10⁻¹⁶ Ω m² in the ab plane and 25.3 along c, with a harmonic mean of 25.6.", "The remaining notes are on the crystal's structure and ground state.", "Another structure of this formula, one from Alexandria in space group Pmma, lies 54 meV per atom below the crystal."]}, "run_times": {"this_property": ["r²SCAN single point with band energies, 3 runs (4 atoms, 588 k-points): from 8 s (bands at 100 k-points) to 12 s (bands at 320 k-points) on 4 vCPUs, summing to 29 s.", "BoltzTraP2, band interpolation and Boltzmann transport, 2 runs (4 atoms, 3 bands): 5 s (100 irreducible k-points) and 7 s (245 irreducible k-points) on 4 vCPUs (AMD EPYC).", "Together these used 2.7 vCPU-minutes."]}}